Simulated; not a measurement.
{"reaction": "HfCp(NMe2)3 + NH3 → HfCp(NH2)(NMe2)2 + HNMe2", "what": "Exchange of NMe2 in (cyclopentadienyl)tris(dimethylamido)hafnium with NH3, in the gas", "ligands": {"Cp": "cyclopentadienyl", "NMe2": "dimethylamido", "NH2": "amido"}, "about": "Each species is calculated as one uncharged molecule in vacuum, in its lowest form found, whatever its form in a real solid, liquid or vapour. Molecules are chosen to fill series, and some have never been made.", "series": ["Exchange of NMe2 in MCp(NMe2)3 with NH3, in the gas", "Exchange of NMe2 in HfCp(NMe2)3 with a co-reactant, in the gas"], "method": {"program": "The DFT code, in Gaussian basis sets, with all electrons and scalar relativity (X2C).", "structures": "Shapes, conformers and spins were searched with the learned potential OrbMol-v2. The lowest few of each spin were then relaxed in PBE0-D3(BJ), which also gave the harmonic vibrations. That used x2c-TZVPPall on C and H, and the energies' basis on other atoms.", "energies": "Single points on those structures, each with a search for lower electronic states, in x2c-TZVPPall (quadruple zeta from K on) with added diffuse functions, and with no counterpoise correction. Open shells are unrestricted, and so is a singlet where that lowers it. Each species has the spin that is lowest in ωB97M-V, which is the main method. ωB97M(2) is a double hybrid.", "CCSD(T)": "On restricted Hartree–Fock orbitals, in x2c-TZVPPall, plus MP2's change on going to x2c-QZVPPall with added diffuse functions. Hf to Hg instead have cc-pwCVTZ-PP and cc-pwCVQZ-PP, with core potentials. The valence is correlated, with any shells just under it, and the rest is frozen. It isn't extrapolated to a complete basis.", "thermal_terms": "An ideal gas at 1 bar, of rigid rotors with PBE0-D3(BJ)'s unscaled harmonic vibrations. The entropy of modes under about 100 cm⁻¹ is damped by Grimme's formula. Only one conformer counts, so entropies and free energies of floppy molecules are rough. All the methods share these terms, and the spin–orbit shift.", "charges_and_bond_orders": "Intrinsic charges and spin populations come from the DFT code's own form of intrinsic atomic orbitals, and bond orders are Wiberg–Mayer indices in similar orbitals.", "spin_orbit_coupling": "Its shift is that of self-consistent two-component PBE0, in a triple-zeta basis with spin–orbit core potentials on heavy atoms. A light degenerate radical has its first-order lowering instead, and a free F, Cl or Br atom has its hydride's shift plus that lowering (an atom's from the DFT code's built-in PBE atom)."}, "check_against_measurements": "This reaction counts as unchecked, as the check had too few cases like it. On 30 measured exchange enthalpies (nearly all the mean, per ligand, of replacing all of a centre's halides, methyls or hydrides with HF or water), ωB97M-V is off by a mean of 5 kJ/mol (11%), and passes the marks that were set beforehand.", "check_of_the_search": "Of 139 random reactions that were searched again, with 2.5 times the effort and other random starts, 0 of 263 species and 2 of 32 saddles came out over 4 kJ/mol lower. The largest fall in a barrier was 41 kJ/mol (13%). The reaction enthalpies moved by a mean of 0.1 kJ/mol (0.04%). That leaves out 1 whose repeat hadn't ended.", "products_less_reactants": {"enthalpy_at_298_K_kJ_per_mol": {"ωB97M-V": -0.9, "PBE0-D3(BJ)": 1.0, "r²SCAN-D4": 0.0, "ωB97M(2)": 2.4, "CCSD(T)": 3.2}, "agreement": "The 5 values leave its sign open, as at least one is within 4 kJ/mol of zero. They span 4 kJ/mol.", "its_parts_kJ_per_mol": {"ωB97M-V electronic energy": -1.6, "spin–orbit shift": 0.1, "PBE0-D3(BJ) zero-point energy": 4.1, "heating to 298 K": -3.5}, "PBE0-D3(BJ)_entropy_at_298_K_J_per_mol_K": 25, "ωB97M-V_Gibbs_energy_at_1_bar_kJ_per_mol": {"298 K": -8, "500 K": -15, "700 K": -22}, "D3(BJ)_dispersion's_part_of_PBE0's_value_kJ_per_mol": 11.9}, "barrier": {"path": "One step, in the reactant's spin, in which one molecule of the co-reactant binds to the centre, and passes a hydrogen to the leaving ligand's donor atom. No other mechanism was searched, and one may be faster. Any complex of the two reactants isn't calculated here. Where a Lewis acid meets a base such as NH3 or H2O, the barrier from their complex can be higher by 100 kJ/mol or more.", "search": "It's the lowest found in 40 tries with the learned potential OrbMol-v2, refined in PBE0-D3(BJ). Only the potential's own saddle, which lies close by, was followed downhill to both sides.", "check_against_measurements": "This kind of step is unchecked, as the check had no such case. A check on 9 measured activation energies (of β-hydride elimination from alkyls of B, Al and Ga, and of the decay of SiH4, Si2H6 and GeH4) missed its marks, as only 5 gave a saddle in PBE0. With ωB97M-V added for such saddles, 9 of the same cases give one, and ωB97M-V is off by a mean of 10 kJ/mol (6.3%), and most on Si2H6, whose saddle lies under its products. Its changes between like molecules are 83% off, and too few are clear for a verdict.", "from_the_separate_reactants_to_the_saddle_without_tunnelling": {"enthalpy_at_298_K_kJ_per_mol": {"ωB97M-V": 28.9, "PBE0-D3(BJ)": 24.8, "r²SCAN-D4": 23.7, "ωB97M(2)": 30.0, "CCSD(T)": 30.0}, "agreement": "The 5 values agree on its sign. They span 6 kJ/mol, or 22% of ωB97M-V's.", "its_parts_kJ_per_mol": {"ωB97M-V electronic energy": 36.1, "spin–orbit shift": 0.3, "PBE0-D3(BJ) zero-point energy": -1.3, "heating to 298 K": -6.2}, "PBE0-D3(BJ)_entropy_at_298_K_J_per_mol_K": -175, "ωB97M-V_Gibbs_energy_at_1_bar_kJ_per_mol": {"298 K": 81, "500 K": 115, "700 K": 148}, "D3(BJ)_dispersion's_part_of_PBE0's_value_kJ_per_mol": -19.9}, "saddle_in_PBE0-D3(BJ)": {"imaginary_wavenumber_cm⁻¹": 1141, "breaking": [{"bond": "N–H", "length_Å": 1.254, "order": 0.47}, {"bond": "Hf–N", "length_Å": 2.34, "order": 0.44}], "forming": [{"bond": "N–H", "length_Å": 1.314, "order": 0.38}, {"bond": "Hf–N", "length_Å": 2.339, "order": 0.43}], "moving_hydrogen's_intrinsic_charge_e": 0.29, "centre's_intrinsic_charge_e": 1.38, "atoms_Å": "Hf 0.000 0.000 0.000; C 1.854 1.673 -0.411; C 2.105 0.547 -1.225; C 1.084 0.468 -2.194; C 0.193 1.535 -1.971; C 0.670 2.281 -0.869; H 2.444 1.987 0.436; H 2.926 -0.145 -1.125; H 0.985 -0.293 -2.952; H -0.701 1.737 -2.538; H 0.202 3.159 -0.449; C 0.422 -1.670 2.297; N 1.221 -0.948 1.338; C 2.600 -0.955 1.725; H 0.721 -2.726 2.375; H 0.488 -1.233 3.306; H -0.639 -1.680 2.011; H 3.212 -0.382 1.030; H 2.744 -0.521 2.727; H 3.008 -1.977 1.764; C -1.498 -1.794 -2.007; N -0.592 -1.779 -0.888; C 0.086 -3.047 -0.802; H -2.014 -0.839 -2.115; H -0.971 -1.996 -2.956; H -2.265 -2.578 -1.906; H 0.625 -3.288 -1.733; H 0.812 -3.047 0.009; H -0.623 -3.872 -0.632; C -2.922 1.521 -0.855; N -2.268 0.576 0.018; C -3.191 -0.454 0.446; H -3.882 1.853 -0.435; H -2.303 2.410 -0.994; H -3.139 1.109 -1.852; H -2.734 -1.087 1.211; H -3.499 -1.117 -0.371; H -4.102 -0.016 0.878; N -0.734 1.272 1.821; H -1.742 1.125 1.091; H -0.397 2.218 1.929; H -0.756 0.853 2.741"}}, "rates": {"method": "Transition-state theory for this one path, with no tunnelling or recrossing, for a free precursor molecule in 100 Pa of the co-reactant. It's capped where the step or its reverse would outrun the collisions of hard spheres 5 Å across. Where the two bind by over about 90 kJ/mol, most of the precursor can be held as their complex, and reacts more slowly than this. It's the forward rate alone, in the high-pressure limit, so a small molecule at a reactor's pressure can be far slower, and a surface far faster. The rates aren't checked against measurements, and an error of 10 kJ/mol changes one 8-fold at 300 °C. The methods share their entropies, whose error can be tenfold too, and isn't in the spread.", "200 °C": {"log10_of_the_rate_per_s": {"ωB97M-V": -2.3, "PBE0-D3(BJ)": -1.8, "r²SCAN-D4": -1.7, "ωB97M(2)": -2.4, "CCSD(T)": -2.4}, "spread_across_methods_in_powers_of_ten": 0.7, "in_ωB97M-V": {"set_by": "the saddle", "ΔH_kJ_per_mol": 30, "log10_of_the_prefactor_of_exp(−ΔH/RT)_per_s": 1.0}}, "300 °C": {"log10_of_the_rate_per_s": {"ωB97M-V": -1.6, "PBE0-D3(BJ)": -1.2, "r²SCAN-D4": -1.1, "ωB97M(2)": -1.7, "CCSD(T)": -1.7}, "spread_across_methods_in_powers_of_ten": 0.6, "in_ωB97M-V": {"set_by": "the saddle", "ΔH_kJ_per_mol": 30, "log10_of_the_prefactor_of_exp(−ΔH/RT)_per_s": 1.2}}, "400 °C": {"log10_of_the_rate_per_s": {"ωB97M-V": -1.0, "PBE0-D3(BJ)": -0.7, "r²SCAN-D4": -0.6, "ωB97M(2)": -1.1, "CCSD(T)": -1.1}, "spread_across_methods_in_powers_of_ten": 0.5, "in_ωB97M-V": {"set_by": "the saddle", "ΔH_kJ_per_mol": 31, "log10_of_the_prefactor_of_exp(−ΔH/RT)_per_s": 1.4}}}, "species": [{"species": "HfCp(NMe2)3", "name": "(cyclopentadienyl)tris(dimethylamido)hafnium", "formula": "C11H23HfN3", "spin": "singlet", "starts_relaxed": {"by the learned potential": 44, "by DFT, until clearly higher": 1}, "in_PBE0-D3(BJ)": {"bonds_to_the_centre": [{"ligand": "Cp", "count": 1, "binds": "by 5 of its 5 possible donor atoms", "distances_Å": {"Hf–C": [2.515, 2.531, 2.541, 2.555, 2.555]}, "sum_of_those_bonds'_orders": 1.02, "ligand's_intrinsic_charge_e": -0.39}, {"ligand": "NMe2", "count": 3, "distances_Å": {"Hf–N": 2.044}, "bond_order": 0.98, "relaxed_force_constant_N_per_m": 293, "ligand's_intrinsic_charge_e": -0.31}], "angles_degrees": {"Cp–Hf–N": [112, 116, 118], "N–Hf–N": [102, 103, 105]}, "centre's_charge_e": {"intrinsic": 1.34, "Bader": 2.39}, "dipole_moment_D": 0.19, "highest_filled_level_eV": -5.57, "orbital_gap_eV": 5.29, "zero_point_energy_kJ_per_mol": 862.3, "entropy_at_298_K_J_per_mol_K": 610, "strongest_harmonic_infrared_bands_[cm⁻¹,km/mol]": [[992, 345], [1286, 141], [2955, 401], [2964, 403], [2994, 210]], "atoms_Å": "Hf 0.000 0.000 0.000; C 1.591 1.993 -0.160; C 2.215 0.937 -0.863; C 1.432 0.645 -1.997; C 0.316 1.507 -1.988; C 0.419 2.345 -0.854; H 1.942 2.438 0.759; H 3.131 0.439 -0.586; H 1.637 -0.121 -2.729; H -0.480 1.530 -2.718; H -0.286 3.110 -0.569; C -0.023 -1.059 2.782; N 0.843 -0.414 1.815; C 2.146 -0.202 2.388; H 0.371 -2.041 3.083; H -0.124 -0.457 3.697; H -1.024 -1.212 2.374; H 2.816 0.292 1.687; H 2.092 0.417 3.296; H 2.616 -1.153 2.682; C -0.749 -1.980 -2.220; N -0.263 -1.824 -0.874; C 0.081 -3.098 -0.294; H -1.024 -1.017 -2.659; H 0.000 -2.445 -2.880; H -1.646 -2.616 -2.254; H 0.857 -3.615 -0.878; H 0.458 -2.973 0.722; H -0.790 -3.770 -0.252; C -2.194 1.663 1.295; N -1.924 0.501 0.488; C -3.140 -0.133 0.053; H -2.802 1.408 2.176; H -1.268 2.110 1.667; H -2.741 2.442 0.741; H -2.921 -1.028 -0.531; H -3.758 0.536 -0.567; H -3.764 -0.437 0.908"}}, {"species": "NH3", "name": "ammonia", "formula": "H3N", "smiles": "N", "spin": "singlet"}, {"species": "HfCp(NH2)(NMe2)2", "name": "amido(cyclopentadienyl)bis(dimethylamido)hafnium", "formula": "C9H19HfN3", "spin": "singlet", "starts_relaxed": {"by the learned potential": 32, "by DFT, until clearly higher": 2}, "in_PBE0-D3(BJ)": {"bonds_to_the_centre": [{"ligand": "Cp", "count": 1, "binds": "by 5 of its 5 possible donor atoms", "distances_Å": {"Hf–C": [2.486, 2.506, 2.508, 2.551, 2.558]}, "sum_of_those_bonds'_orders": 1.08, "ligand's_intrinsic_charge_e": -0.36}, {"ligand": "NH2", "count": 1, "distances_Å": {"Hf–N": 2.05}, "bond_order": 1.0, "relaxed_force_constant_N_per_m": 290, "ligand's_intrinsic_charge_e": -0.36}, {"ligand": "NMe2", "count": 2, "distances_Å": {"Hf–N": 2.041}, "bond_order": 0.95, "relaxed_force_constant_N_per_m": 294, "ligand's_intrinsic_charge_e": -0.33}], "angles_degrees": {"Cp–Hf–N": [111, 112, 121], "N–Hf–N": [100, 101, 110]}, "centre's_charge_e": {"intrinsic": 1.35, "Bader": 2.4}, "dipole_moment_D": 0.23, "highest_filled_level_eV": -5.75, "orbital_gap_eV": 5.46, "zero_point_energy_kJ_per_mol": 714.0, "entropy_at_298_K_J_per_mol_K": 556, "strongest_harmonic_infrared_bands_[cm⁻¹,km/mol]": [[814, 185], [988, 150], [2959, 311], [2967, 213], [2992, 193]], "atoms_Å": "Hf 0.000 0.000 0.000; C -1.204 1.417 -1.684; C 0.149 1.826 -1.681; C 0.412 2.434 -0.436; C -0.778 2.408 0.325; C -1.776 1.786 -0.447; H -1.707 0.908 -2.493; H 0.857 1.685 -2.483; H 1.361 2.834 -0.113; H -0.897 2.785 1.329; H -2.791 1.597 -0.135; N 0.750 0.182 1.899; H 0.675 0.959 2.536; H 1.235 -0.567 2.374; C 1.355 -2.214 -1.767; N 1.485 -1.069 -0.905; C 2.841 -0.578 -0.877; H 2.006 -3.039 -1.440; H 0.327 -2.577 -1.771; H 1.634 -1.982 -2.807; H 3.541 -1.349 -0.521; H 2.934 0.277 -0.202; H 3.189 -0.261 -1.873; C -1.188 -2.551 0.755; N -1.506 -1.372 -0.023; C -2.842 -1.453 -0.546; H -0.159 -2.515 1.128; H -1.276 -3.467 0.152; H -1.849 -2.660 1.626; H -3.083 -0.580 -1.151; H -3.592 -1.524 0.257; H -2.971 -2.342 -1.180"}}, {"species": "HNMe2", "name": "dimethylamine", "formula": "C2H7N", "smiles": "CNC", "spin": "singlet"}], "run_times": ["search over shapes, conformers and spins, with the learned potential OrbMol-v2, 4 runs (4 to 38 atoms): 11 to 651 s each on 4 vCPUs (AMD EPYC).", "PBE0-D3(BJ) relaxations and vibrations, in the DFT code, 2 runs (32 to 38 atoms): 382 to 470 s each on 16 vCPUs (AMD EPYC).", "single points in four functionals, with PBE0's charges and bond orders, in the DFT code, 3 runs (32 to 42 atoms): 151 to 278 s each on 16 vCPUs (AMD EPYC).", "PBE0-D3(BJ) relaxations and vibrations, in the DFT code, 2 runs (4 to 10 atoms): 7 to 17 s each on 4 vCPUs (AMD EPYC).", "single points in four functionals, with PBE0's charges and bond orders, in the DFT code, 2 runs (4 to 10 atoms): 15 to 28 s each on 4 vCPUs (AMD EPYC).", "PBE0 single points without and with spin–orbit coupling, in the DFT code, 3 runs (32 to 42 atoms): 14 to 23 s each on 16 vCPUs (AMD EPYC).", "CCSD(T) in a triple-zeta basis, and MP2 in a quadruple-zeta one, in the DFT code, 3 runs (32 to 42 atoms): 97 to 220 s each on one H200.", "PBE0 single points without and with spin–orbit coupling, in the DFT code, 2 runs (4 to 10 atoms): 3 to 4 s each on 4 vCPUs (AMD EPYC).", "CCSD(T) in a triple-zeta basis, and MP2 in a quadruple-zeta one, in the DFT code (4 atoms): 3 s on 4 vCPUs (AMD EPYC).", "CCSD(T) in a triple-zeta basis, and MP2 in a quadruple-zeta one, in the DFT code (10 atoms): 11 s on 8 vCPUs (AMD EPYC).", "search for the saddle point, with the learned potential OrbMol-v2 (42 atoms): 2,187 s on 4 vCPUs (AMD EPYC).", "PBE0-D3(BJ) saddle search and vibrations, in the DFT code (42 atoms): 482 s on 16 vCPUs (AMD EPYC)."]}